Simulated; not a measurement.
{"formula": "TmPO4", "space_group": "I4_1/amd", "property": "the optical frequencies, with the atoms that move in each", "method": {"name": "lattice dynamics at Γ, starting from the crystal as relaxed in rVV10", "program": "VASP 6.6.1", "run_in": "rVV10", "as_run": ["VASP calculated the vibrations at Γ from displacements in rVV10, for the relaxed crystal."], "in_general": "The harmonic frequencies at the zone centre of the primitive cell are calculated in the ground state's own method and magnetic order, for a metal or an insulator. They leave out the longitudinal shift, anharmonicity and the rest of the zone, so they can't show that a crystal is stable. Against 15 or more crystals' measurements, r²SCAN's and HSE06's highest frequency was typically 2 or 3% off, more if soft. Our DFT code gives the force constants, or VASP the forces on displaced atoms, from which our own scripts take them. The scripts impose the crystal's symmetry and the acoustic sum rule, and find the modes.", "caveats": ["Our PAW files hold the 4f electrons of Tm in the core, as those of a trivalent ion, so its 4f moments and levels are left out unless a method treats that shell by name."]}, "notes": ["VASP calculated the vibrations at Γ from displacements in rVV10, for the relaxed crystal."], "structure": {"origin_choice": 2, "cell": {"a": 6.865, "c": 6.043}, "sites": [["Tm", "4a", 0, 0.75, 0.125], ["P", "4b", 0, 0.25, 0.375], ["O", "16h", 0, 0.0732, 0.213]], "relaxed_in": "rVV10", "starting_structure": "a measured one from the Crystallography Open Database"}, "values": {"lowest_optical_vibration_at_Γ_in_cm⁻¹": 110, "highest_vibration_at_Γ_without_the_longitudinal_shift_in_cm⁻¹": 1001}, "notes_on_the_results": {"notes": ["Optical vibrations at Γ in cm⁻¹, each with the element that has the largest share of its kinetic energy: 110 (100% O), 128 (×2, 78% Tm), 136 (95% Tm), 179 (×2, 78% O), 198 (×2, 50% O), 227 (100% O), 254 (55% O), 298 (×2, 71% O), 306 (100% O), 306 (66% O), 331 (×2, 96% O), 396 (100% O), 463 (100% O), 486 (×2, 71% O), 535 (100% O), 546 (×2, 78% O), 607 (65% O), 631 (70% O), 930 (×2, 59% O), 933 (100% O), 947 (100% O), 962 (×2, 60% O), 999 (56% O), 1001 (62% O). In a polar crystal these are the transverse frequencies.", "Each element's frequency in cm⁻¹, if one of its atoms moved in every primitive cell, all in step, with the other atoms held, as a root mean square over sites and directions: Tm 150, P 693 and O 567. The root mean square of all the frequencies at Γ, with the three acoustic ones as zero, is 546 cm⁻¹."]}, "run_times": {"this_calculation": ["VASP, rVV10 forces in one displaced cell for Γ phonons, 8 runs (12 atoms, 4×4×4 k-mesh): 38 to 86 s each on 16 vCPUs, summing to 7.7 min."]}}